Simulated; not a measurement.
{"formula": "IrPTe", "space_group": "P2_1/c", "property": "refractive index and optical absorption", "method": {"name": "r²SCAN by independent particles, moved to HSE06's gap, without excitons, local fields, phonons or spin–orbit coupling", "program": "dft", "known_error": "In our tests on 54 crystals with direct gaps over 1.2 eV, it missed the refractive index measured below the gap by 3% on average, while Abbe numbers were about a quarter too high, and absorption near the edge was often only half the measured."}, "notes": ["If p, d or f levels of Ir and Te form a band edge, spin–orbit coupling mixes them, which can brighten a weak or forbidden transition, though not one that parity forbids, and can shrink the spread between polarisations.", "The onsets share the error of HSE06's gap. In our tests on nine compounds of Pd, Pt or Ir without moments, none an oxide, fluoride or chloride, HSE06 missed the measured gap by 0.3 eV on average, either way.", "Coordinates of k are in the reciprocal axes of the conventional cell."], "caution": "Some of these results are doubtful; see the notes after them.", "values": {"refractive_index_at_long_wavelengths": 3.88, "electronic_permittivity": 15.1, "refractive_index_at_589_nm": 4.96, "refractive_index_at_589_nm_by_polarisation": {"along b": 4.74, "nearly perpendicular to the ab plane": 4.76, "at 6° from a": 5.39}, "birefringence_at_long_wavelengths": 0.173, "birefringence_at_589_nm": 0.654, "abbe_number": null, "onset_of_direct_absorption_at_1_per_μm_eV": 1.93, "onset_above_band_gap_eV": 0.59, "onset_of_direct_absorption_at_10_per_μm_eV": 2.11, "direct_absorption_at_589_nm_per_μm": 10, "efficiency_of_an_ideal_solar_cell_0.5_μm_thick_by_direct_absorption_percent": 16.4}, "structure": {"cell": {"a": 6.308, "b": 6.062, "c": 6.247, "beta": 103.94}, "sites": [["Ir", "4e", 0.2237, 0.0234, 0.2417], ["P", "4e", 0.1307, 0.1266, 0.8649], ["Te", "4e", 0.3438, 0.6217, 0.158]], "relaxed_in": "r²SCAN", "starting_structure": "a calculated one from the Alexandria database"}, "ground_state": {"method": "r²SCAN", "program": "dft", "energy_above_hull_meV_per_atom": 0, "magnetic_order": "none"}, "notes_on_the_results": {"notes": ["Every transition is moved up by 0.44 eV, which makes the least direct gap 1.71 eV, as in HSE06. The band gap in HSE06 is 1.34 eV, and without phonons nothing is absorbed between the two.", "The transition across r²SCAN's least direct gap, at the zone-boundary point k = (0.5, 0.5, −0.5), is forbidden or nearly so: its Kane energy 2|p|²/m is under 0.01 eV. The first transition at that point whose mean Kane energy is 1 eV or more lies 0.73 eV higher.", "Some polarisation reaches 1 per μm at 1.90 eV, and at 2.00 eV all of them do, a spread of 0.10 eV. The first polarisation lies along b and the last at 29° from c, 90° apart.", "Up to 9 eV, the mean ε₂, smoothed by 0.1 eV, has a peak of 22 at 4.2 eV.", "Light of 589 nm lies above the direct gap, so the index there is the real part of a complex one, which we haven't tested and which can change fast with the wavelength. The mean index rises by 0.2645 from 656 to 486 nm, for an Abbe number of 15.0, which doesn't count, since the crystal absorbs at or near those wavelengths.", "Sunlight (AM1.5G) offers 35.0 mA/cm² above the band gap of 1.34 eV, of which a film 500 nm thick on a mirror, with no reflection at its front, absorbs 17.4 by direct transitions. With only the radiative loss of a perfect absorber with that gap, a film's efficiency would be 16.4%. With so indirect a gap a real film also absorbs with a phonon's help, as silicon does, and could be far more efficient.", "Spin–orbit coupling, which is left out, narrows the least direct gap by 0.16 eV, and may move the onsets by as much.", "The remaining notes are on the crystal's structure and ground state.", "Without spin–orbit coupling, a narrow gap in r²SCAN of a compound of Sb, Te, Hg or Tl can be too wide as well as too narrow."]}, "run_times": {"this_property": ["HSE06 single point with band energies (12 atoms, 72 k-points, bands at 7 k-points): 29 s on 16 vCPUs (AMD EPYC).", "HSE06 single point (12 atoms, 72 k-points): 22 s on 16 vCPUs (AMD EPYC).", "r²SCAN single point with independent-particle optics (12 atoms, 144 k-points, 72-point k-mesh for the optics, 142 bands, k·p interpolation between the k-points): 40 s on 4 vCPUs (AMD EPYC).", "r²SCAN single point with independent-particle optics (12 atoms, 144 k-points, 1 k-point for the optics, 38 empty bands): 19 s on 4 vCPUs (AMD EPYC).", "Together these used 18 vCPU-minutes."]}}